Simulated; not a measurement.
{"material": "amorphous SiO₂/largely crystalline HfO₂ with an oxide layer of 50% Al and 50% Ti, at 3.6×10¹⁴ cations/cm²", "family": "thinner and thicker dipole layers between amorphous silica and largely crystalline hafnia", "design": {"dopant": "Al", "codopant": "Ti", "share": 50, "cations": 4}, "added_cations_1e14_per_cm2": {"Al": 1.81, "Ti": 1.81}, "method": "Learned potentials made this structure. NEP89 quenched the two films, and PET-MAD relaxed them, and then, with every mass set to 25 u, melted the middle of the stack at 5000 K, held it at 3200 K for 4.5 ps, cooled it to 1400 K in 9 ps and then to 100 K, and relaxed it. r²SCAN at 500 eV (PAW, Γ point, dipole correction) then relaxed it for up to 12 steps, towards 0.12 eV/Å. Atoms tagged 0 stayed where the potentials put them, and those tagged 2 moved as one body. The undoped stacks' and crystalline oxides' values were calculated beforehand in the DFT code, with the same PAW files. A threshold shift is the vacuum step of a blank, which is the same stack with a layer of HfO₂, less this stack's. The blank's layer has as many cations as this one. What HSE06 adds to the blank is taken from a blank with eight. No cell was tested for whether bonds still join the silica to the hafnia.", "check_against_measurements": "At this dose the method failed its check. With La, Al and Y, mean shifts from the blank were 0.165 V off, where predicting no shift gives 0.166, though the three came out in the measured order. From the stack with no layer, which wasn't the check's zero, they were 0.05 V off. The measured values were interpolated or scaled from other doses, and the other elements and quantities are unchecked at this one. Measured with Al alone, in other stacks: +40 mV for each 10¹⁴/cm² (Suarez-Segovia et al., IEEE Electron Device Letters), and +0.12 V for 0.56 nm of its oxide (Zheng et al., IEEE Transactions on Electron Devices, 2022). Measured with Ti alone, in other stacks: about +0.25 V for 1 nm of its oxide (Maeng et al., Applied Physics Letters 96, 082905, 2010).", "limits": "There is no silicon channel, gate metal or fixed charge, and the layer was put at the interface by hand. The potentials have no explicit long-range electrostatics. PET-MAD's energies favour large dipoles more than r²SCAN's do, so it probably exaggerates differences between layers. The slab's free faces can set its gap. The melt's height is fixed by an assumed volume for each oxide, which the added thickness mostly repeats.", "note": "This is one small glass. Its step scatters from glass to glass by 0.6 to 1.2 V, depending on the layer, so only the mean of many is a prediction. A state's shares are as the DFT code divides it among the atoms, and another division would give other shares.", "zero_of_the_shifts": "The blank only adds HfO₂ to HfO₂, which should shift nothing, yet its vacuum step lies 0.21 ± 0.05 V from that of the stack with no layer, for an unknown cause. So the zero of these shifts is unsure by about that much, and those from the blank were mostly more negative than the measured ones.", "threshold_shift_of_all_cells_V": {"mean": 0.027, "standard_error": 0.071, "cells": 127, "mean_from_the_stack_with_no_layer": 0.244}, "r2SCAN": {"vacuum_step_hafnia_less_silica_eV": -1.76, "slab_gap_eV": 3.546, "highest_filled_state_shares": {"O": 0.94, "Si": 0.0, "Hf": 0.04, "Al": 0.0, "Ti": 0.02}, "lowest_empty_state_shares": {"O": 0.2, "Si": 0.0, "Hf": 0.05, "Al": 0.0, "Ti": 0.75}, "threshold_shift_V": 0.093, "largest_force_left_eV_per_angstrom": 0.109, "dopants": {"Al": {"effective_coordination_number": 4.35, "oxygen_bond_angstrom": 1.792, "share_of_its_oxygens_on_Si": 0.33, "share_of_its_oxygens_on_Hf": 0.78}, "Ti": {"effective_coordination_number": 4.48, "oxygen_bond_angstrom": 1.872, "share_of_its_oxygens_on_Si": 0.0, "share_of_its_oxygens_on_Hf": 1.0}}, "Si_O_Si_bridges": 45, "oxygens_on_one_Si": 6, "O_O_bonds": 0}, "structure_from_the_learned_potentials": {"cell_angstrom": [10.5, 10.5, 28.0], "elements": "O O O Si O O Si O O Si Si Si O O Si Si O Si O Si O Si Si Si O O Si O Si O O O Si Si O O Si O O Si O O Si O O O O O O O O O O Si O Si Si O O Si O O O O O O O O Si O O O O O O O Hf Hf Hf Hf Hf Hf O Hf O Hf O O O O Hf O Hf O O O Hf O O Hf O O O O O O Hf Hf O O O O Hf Hf O O O O O O O O O O Hf O O O O O Hf Hf Hf Hf O Hf O Hf O O O O O Hf Al Al O O O Ti O Ti O O O", "tags": "10010000100000111011110111110010001010000100001011110011000110000111010121122221211111121222112222112211111121212121211121222121221122221212122111111111111", "positions_angstrom": [[4.096, 1.905, 10.089], [1.394, 6.51, 7.649], [8.62, 4.161, 5.392], [0.528, 6.474, 11.202], [8.257, 10.079, 8.932], [5.277, 7.773, 5.864], [3.845, 8.242, 6.432], [9.301, 0.424, 6.83], [4.93, 8.322, 10.387], [4.896, 7.31, 9.142], [1.675, 0.043, 9.018], [8.517, 4.153, 8.52], [9.757, 8.275, 7.563], [2.667, 0.768, 7.981], [8.212, 10.196, 10.621], [7.052, 2.431, 11.257], [4.582, 3.503, 14.136], [6.628, 7.547, 6.718], [4.41, 5.959, 9.921], [2.676, 0.105, 12.031], [3.71, 3.973, 11.449], [9.123, 8.24, 15.239], [4.367, 3.67, 6.435], [5.409, 8.998, 11.759], [9.522, 9.61, 11.429], [10.031, 5.283, 11.676], [8.428, 5.082, 11.452], [0.498, 7.644, 12.312], [2.022, 5.938, 6.267], [6.277, 7.185, 8.285], [6.855, 9.585, 11.3], [3.202, 4.806, 6.3], [3.911, 0.792, 6.97], [8.727, 9.536, 7.481], [6.499, 2.742, 9.748], [3.847, 7.892, 8.036], [0.04, 9.152, 12.655], [3.892, 2.138, 6.012], [4.679, 3.568, 8.024], [0.535, 7.675, 8.37], [0.061, 2.708, 6.561], [7.85, 3.647, 11.959], [7.195, 4.681, 6.062], [7.486, 8.92, 6.65], [1.434, 8.998, 8.614], [0.747, 5.16, 5.55], [6.378, 2.001, 18.975], [3.81, 9.864, 6.189], [0.026, 7.082, 9.786], [8.115, 1.24, 11.093], [8.887, 9.113, 16.652], [3.036, 1.634, 12.449], [7.202, 4.192, 7.6], [10.064, 4.243, 6.212], [9.9, 9.182, 14.149], [3.579, 5.558, 11.282], [5.148, 2.332, 8.953], [7.341, 6.294, 6.001], [0.371, 0.977, 8.816], [4.143, 2.459, 11.611], [2.223, 0.016, 10.5], [2.702, 7.331, 5.677], [9.688, 4.899, 7.663], [8.979, 2.593, 8.637], [5.714, 4.137, 5.584], [2.031, 5.935, 11.035], [5.684, 2.15, 12.118], [8.236, 5.014, 9.842], [9.943, 1.676, 7.685], [4.067, 6.103, 12.726], [5.21, 1.019, 7.966], [7.626, 8.092, 14.677], [9.993, 0.89, 22.608], [5.596, 7.713, 16.6], [6.523, 4.512, 18.865], [1.244, 3.283, 20.592], [2.996, 4.7, 21.073], [1.243, 2.037, 22.18], [8.249, 7.282, 22.183], [8.119, 8.37, 18.542], [6.495, 4.701, 21.073], [9.929, 5.416, 16.953], [5.558, 2.279, 16.696], [4.861, 8.513, 18.378], [5.652, 8.155, 13.157], [2.806, 0.286, 16.826], [2.788, 6.009, 15.605], [8.255, 8.531, 20.6], [8.178, 4.274, 16.848], [1.245, 5.81, 20.793], [9.996, 9.946, 21.086], [1.247, 8.532, 20.6], [1.267, 2.931, 18.414], [6.372, 7.204, 18.842], [9.999, 8.578, 22.562], [2.995, 8.58, 22.556], [8.245, 2.035, 22.178], [2.993, 3.333, 22.548], [1.386, 10.061, 12.828], [9.973, 0.352, 17.399], [9.994, 3.331, 22.553], [4.744, 0.562, 20.789], [1.028, 1.5, 16.882], [0.882, 6.599, 17.833], [3.15, 1.945, 18.23], [3.045, 9.691, 18.878], [5.221, 9.13, 15.135], [4.342, 5.342, 14.548], [4.746, 5.814, 20.785], [9.98, 1.83, 18.813], [6.492, 3.331, 22.544], [4.654, 4.897, 17.016], [2.993, 9.948, 21.082], [4.749, 3.251, 18.4], [3.0, 6.137, 22.601], [6.244, 5.842, 14.88], [8.247, 0.558, 20.794], [9.938, 4.375, 18.878], [9.959, 9.45, 18.972], [3.247, 7.223, 18.248], [2.994, 0.892, 22.604], [3.303, 1.444, 15.324], [1.242, 0.56, 20.795], [4.742, 3.288, 20.59], [6.494, 9.949, 21.081], [2.92, 4.418, 18.909], [6.496, 6.138, 22.6], [3.364, 9.256, 15.481], [8.25, 3.283, 20.592], [8.247, 5.811, 20.789], [8.207, 2.989, 18.489], [6.56, 5.82, 17.224], [4.743, 2.038, 22.174], [4.748, 7.284, 22.179], [9.995, 6.136, 22.605], [9.996, 4.698, 21.078], [7.633, 6.256, 12.203], [1.246, 7.283, 22.184], [1.202, 4.276, 16.902], [6.497, 8.58, 22.553], [1.131, 9.531, 17.003], [4.746, 8.536, 20.597], [6.492, 0.891, 22.602], [1.476, 8.345, 18.528], [6.378, 0.816, 17.658], [6.916, 6.919, 13.615], [4.116, 9.866, 12.241], [5.878, 0.402, 14.581], [8.098, 1.2, 17.228], [2.617, 5.643, 17.33], [8.472, 6.635, 17.721], [4.94, 1.928, 14.981], [9.804, 6.787, 15.456], [5.009, 10.241, 17.108], [6.653, 9.789, 18.848]]}, "structure_after_r2SCAN": {"cell_angstrom": [10.5, 10.5, 28.0], "elements": "O O O Si O O Si O O Si Si Si O O Si Si O Si O Si O Si Si Si O O Si O Si O O O Si Si O O Si O O Si O O Si O O O O O O O O O O Si O Si Si O O Si O O O O O O O O Si O O O O O O O Hf Hf Hf Hf Hf Hf O Hf O Hf O O O O Hf O Hf O O O Hf O O Hf O O O O O O Hf Hf O O O O Hf Hf O O O O O O O O O O Hf O O O O O Hf Hf Hf Hf O Hf O Hf O O O O O Hf Al Al O O O Ti O Ti O O O", "tags": "10010000100000111011110111110010001010000100001011110011000110000111010121122221211111121222112222112211111121212121211121222121221122221212122111111111111", "positions_angstrom": [[4.11, 1.908, 10.094], [1.394, 6.51, 7.649], [8.62, 4.161, 5.392], [0.521, 6.513, 11.194], [8.257, 10.079, 8.932], [5.277, 7.773, 5.864], [3.845, 8.242, 6.432], [9.301, 0.424, 6.83], [4.914, 8.357, 10.353], [4.896, 7.31, 9.142], [1.675, 0.043, 9.018], [8.517, 4.153, 8.52], [9.757, 8.275, 7.563], [2.667, 0.768, 7.981], [8.25, 10.236, 10.592], [7.05, 2.472, 11.263], [4.62, 3.716, 13.988], [6.628, 7.547, 6.718], [4.412, 5.959, 9.881], [2.743, 0.152, 11.993], [3.644, 4.013, 11.386], [9.166, 8.417, 15.06], [4.367, 3.67, 6.435], [5.452, 9.041, 11.685], [9.617, 9.706, 11.328], [10.056, 5.304, 11.696], [8.461, 5.099, 11.439], [0.489, 7.705, 12.281], [2.022, 5.938, 6.267], [6.277, 7.185, 8.285], [6.92, 9.559, 11.255], [3.202, 4.806, 6.3], [3.911, 0.792, 6.97], [8.727, 9.536, 7.481], [6.492, 2.764, 9.756], [3.847, 7.892, 8.036], [0.107, 9.243, 12.563], [3.892, 2.138, 6.012], [4.679, 3.568, 8.024], [0.535, 7.675, 8.37], [0.061, 2.708, 6.561], [7.867, 3.677, 11.97], [7.195, 4.681, 6.062], [7.486, 8.92, 6.65], [1.434, 8.998, 8.614], [0.747, 5.16, 5.55], [6.46, 2.176, 18.737], [3.81, 9.864, 6.189], [-0.002, 7.086, 9.775], [8.087, 1.261, 11.107], [8.935, 9.287, 16.457], [3.029, 1.688, 12.412], [7.202, 4.192, 7.6], [10.064, 4.243, 6.212], [9.928, 9.402, 14.021], [3.564, 5.598, 11.23], [5.148, 2.332, 8.953], [7.341, 6.294, 6.001], [0.371, 0.977, 8.816], [4.129, 2.527, 11.588], [2.268, 0.009, 10.478], [2.702, 7.331, 5.677], [9.688, 4.899, 7.663], [8.979, 2.593, 8.637], [5.714, 4.137, 5.584], [2.027, 6.006, 10.999], [5.669, 2.244, 12.134], [8.26, 5.007, 9.84], [9.943, 1.676, 7.685], [4.119, 6.189, 12.617], [5.21, 1.019, 7.966], [7.672, 8.267, 14.501], [10.082, 1.085, 22.339], [5.623, 7.87, 16.352], [6.61, 4.689, 18.606], [1.333, 3.478, 20.323], [3.086, 4.896, 20.804], [1.333, 2.233, 21.911], [8.339, 7.478, 21.914], [8.192, 8.546, 18.301], [6.585, 4.897, 20.803], [10.012, 5.588, 16.709], [5.674, 2.474, 16.462], [4.925, 8.696, 18.127], [5.672, 8.186, 13.07], [2.88, 0.465, 16.576], [2.831, 6.243, 15.402], [8.344, 8.727, 20.331], [8.276, 4.441, 16.598], [1.335, 6.006, 20.524], [10.086, 10.142, 20.817], [1.336, 8.728, 20.33], [1.354, 3.118, 18.15], [6.448, 7.401, 18.586], [10.089, 8.774, 22.293], [3.084, 8.776, 22.287], [8.334, 2.231, 21.909], [3.083, 3.528, 22.279], [1.478, 10.082, 12.793], [10.05, 0.548, 17.13], [10.084, 3.527, 22.284], [4.834, 0.758, 20.52], [1.12, 1.688, 16.624], [0.945, 6.787, 17.608], [3.237, 2.139, 17.982], [3.108, 9.893, 18.605], [5.285, 9.312, 14.914], [4.442, 5.53, 14.466], [4.836, 6.01, 20.516], [10.069, 2.016, 18.545], [6.582, 3.527, 22.275], [4.72, 5.085, 16.767], [3.082, 10.144, 20.813], [4.832, 3.43, 18.144], [3.089, 6.333, 22.332], [6.393, 5.937, 14.756], [8.336, 0.754, 20.524], [10.023, 4.562, 18.619], [10.051, 9.656, 18.714], [3.305, 7.428, 18.019], [3.084, 1.088, 22.335], [3.447, 1.651, 15.12], [1.332, 0.756, 20.526], [4.832, 3.484, 20.32], [6.584, 10.145, 20.812], [3.003, 4.605, 18.657], [6.586, 6.334, 22.331], [3.427, 9.459, 15.256], [8.34, 3.478, 20.322], [8.337, 6.007, 20.52], [8.285, 3.164, 18.228], [6.657, 6.0, 16.99], [4.833, 2.233, 21.905], [4.837, 7.48, 21.91], [10.085, 6.332, 22.336], [10.086, 4.893, 20.808], [7.666, 6.314, 12.11], [1.336, 7.479, 21.915], [1.281, 4.46, 16.648], [6.587, 8.776, 22.284], [1.188, 9.713, 16.73], [4.835, 8.732, 20.328], [6.582, 1.087, 22.333], [1.53, 8.548, 18.264], [6.46, 0.998, 17.414], [7.002, 7.029, 13.506], [4.215, 9.97, 12.196], [6.02, 0.557, 14.398], [8.172, 1.383, 16.973], [2.674, 5.856, 17.114], [8.552, 6.803, 17.495], [5.08, 2.108, 14.745], [9.86, 6.969, 15.232], [5.09, 10.424, 16.885], [6.742, 9.978, 18.595]]}, "run_times": ["melt and quench of 2 cells with the learned potential PET-MAD, 64 runs (155 atoms): 1,878 to 4,129 s each on 4 vCPUs (AMD EPYC, Intel Xeon).", "r²SCAN relaxation, 128 runs (155 atoms): 105 to 705 s each on 16 vCPUs (AMD EPYC, Intel Xeon).", "HSE06 single point, 4 runs (155 atoms): 358 to 824 s each on 16 vCPUs (AMD EPYC, Intel Xeon)."]}